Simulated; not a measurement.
{"formula": "CaCrF5", "space_group": "P2_1/c", "property": "relaxed structure and formation energy", "method": {"name": "r²SCAN+U (U = 1 eV on Cr)", "program": "dft", "known_error": "On oxides and halides with a U in our tests, it missed measured formation enthalpies by 0.03 eV per atom and volumes by 1% on average. Its competing phases and elements may have used any of our builds. Put on one zero, their energies agreed within 0.13 meV per atom in nine of ten, but about one magnetic run in fifty ended in another state."}, "notes": ["A learned potential took the relaxation's first steps, and DFT finished it. No distortion of lower symmetry was looked for, except any that an order of spins or orbitals brings, so the crystal may be unstable against one.", "The hull is built from a list of measured and predicted phases of these elements, in the same method. Most of those were relaxed by a learned potential and then loosely by DFT, which in a few left the potential's cell as it was.", "The energies of the metals with a U, and of O₂, F₂ and Cl₂, each have a shift that is fitted to measured formation enthalpies.", "In our tests on fluorides of Cr and Co, the method favoured the metal's higher valence by about 0.2 eV per metal atom, which bears on the energy above the hull.", "A label such as F1 counts that element's sites, in the structure's order.", "The formation energy is relative to fcc Ca, Cr's fitted energy and F₂'s fitted energy.", "The relaxed crystal is itself among the listed phases, one from the Materials Project.", "In our tests on five chlorides and bromides, the gap in r²SCAN with a U was up to 1.5 eV too narrow. We have tested no fluoride, whose gap may be several eV too narrow.", "r²SCAN+U can choose the wrong magnetic order, or give one to a crystal that really has none."], "caution": "Some of these results are doubtful; see the notes after them.", "values": {"formation_energy_eV_per_atom": -3.556, "energy_above_hull_meV_per_atom": 9, "band_gap_eV": 3.01, "gap_is_direct": true, "least_direct_gap_eV": 3.01, "density_g_per_cm3": 3.2, "volume_Å3_per_atom": 13.85, "magnetic_order": "ferromagnetic", "kind_of_order_is_decided_in_this_method": false, "net_moment_μB_per_formula_unit": 3.0, "dimensions_of_bonding": 3, "is_polar": false, "nearest_neighbours_Å": {"Cr–F": 1.86, "Ca–F": 2.21}, "neighbours": {"Ca": "7 F at 2.21 to 2.49 Å", "Cr": "6 F at 1.86 to 1.95 Å [CrF₆ octahedron, angles 83 to 97°]", "F1 and F2": "1 Cr at 1.92 to 1.94 Å and 2 Ca at 2.29 to 2.38 Å", "F3 and F5": "1 Cr at 1.86 to 1.87 Å and 1 Ca at 2.21 Å", "F4": "2 Cr at 1.94 and 1.95 Å (149° apart) and 1 Ca at 2.49 Å"}, "shortest_distances_of_other_pairs_Å": {"Ca–Cr": 3.51, "Ca–Ca": 3.75, "Cr–Cr": 3.75}, "lowest_mixture_of_other_formulas": [{"formula": "CrF3", "space_group": "R-3c", "share_of_atoms": 0.571, "formation_energy_eV_per_atom": -3.044, "structure_is_from": "the Materials Project"}, {"formula": "CaF2", "space_group": "Fm-3m", "share_of_atoms": 0.429, "formation_energy_eV_per_atom": -4.259, "structure_is_from": "the Materials Project"}], "energy_above_that_mixture_meV_per_atom": 9}, "measured": ["Measured on CaCrF5 (C2/c): volume 14.11 Å³/atom (diffraction)."], "structure": {"cell": {"a": 5.44, "b": 10.102, "c": 7.498, "beta": 109.72}, "sites": [["Ca", "4e", 0.0312, 0.0204, 0.2551], ["Cr", "4e", 0.3919, 0.2459, 0.5996], ["F", "4e", 0.105, 0.122, 0.5556], ["F", "4e", 0.1466, 0.1123, 0.004], ["F", "4e", 0.3266, 0.6399, 0.362], ["F", "4e", 0.3617, 0.2007, 0.3412], ["F", "4e", 0.3844, 0.603, 0.8074]], "relaxed_in": "r²SCAN+U (U = 1 eV on Cr)", "before_relaxation": {"source": "a calculated one from the Alexandria database", "space_group": "P2_1/c", "cell": {"a": 5.55, "b": 10.253, "c": 7.645, "beta": 109.87}, "sites": [["Ca", "4e", 0.0287, 0.0189, 0.2543], ["Cr", "4e", 0.3943, 0.2465, 0.6001], ["F", "4e", 0.1129, 0.1191, 0.5562], ["F", "4e", 0.1455, 0.1123, 0.0061], ["F", "4e", 0.3275, 0.6361, 0.3596], ["F", "4e", 0.3605, 0.2022, 0.3409], ["F", "4e", 0.3753, 0.6053, 0.8087]]}}, "notes_on_the_results": {"notes": ["The lowest orders that were compared lie within 1 meV per magnetic atom of each other, so in this method the crystal would order only below about 10 K, if at all, unless other pairs of spins couple more strongly.", "Through its 7 F, Ca shares edges with 2 Ca and 2 Cr, and corners with 4 Cr. Through its 6 F, Cr shares edges with 2 Ca, and corners with 4 Ca and 2 Cr (Cr–F–Cr 149°).", "Another structure of this formula, a measured one (COD 1525475) in space group C2/c, lies 1 meV per atom below the crystal, which counts as a tie, and its volume is about 2% larger.", "The magnetic order is undecided, since the lowest states are too close to rank with confidence.", "The gap depends on the order: in r²SCAN+U and on the same k-points, another state, with opposed spins and no net moment, has a gap that is 0.46 eV wider.", "Occupations of the d shells' natural orbitals, out of 1 for each spin, with U = 1 eV on Cr: Cr, majority 0.97 × 3, 0.25, 0.22 and minority 0.21, 0.18, 0.10, 0.08 × 2.", "The band gap is direct, at the zone-boundary point k = (0.5, 0, 0). Both edges of the gap belong to the majority spin. Here k is in the reciprocal axes of the conventional cell."]}, "run_times": {"relaxation_and_ground_state": ["The learned potential PET-OMat, first guess at the structure, which DFT may not use (28 atoms): 12 s on 4 vCPUs (AMD EPYC).", "r²SCAN+U single point, 22 runs (spin-polarised): from 10 s (28 atoms, 36 k-points, light settings) to 66 s (28 atoms, 108 k-points) on 16 vCPUs (AMD EPYC), summing to 8.2 min.", "r²SCAN+U single point (28 atoms, 36 k-points, light settings): 28 s on 4 vCPUs (AMD EPYC).", "r²SCAN+U relaxation (28 atoms, 24 k-points, spin-polarised, 6 steps): 26 s on 16 vCPUs (AMD EPYC).", "r²SCAN+U single point with band energies, 3 runs (28 atoms, 108 k-points, spin-polarised): from 30 s (bands at 9 k-points) to 50 s (bands at 76 k-points) on 16 vCPUs (AMD EPYC), summing to 1.9 min.", "Together these used 2.9 vCPU-hours."]}}